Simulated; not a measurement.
{"title": "The resistivity that dilute Bi adds to Mo", "method": "Plane-wave PAW DFT in our DFT code, at 570 eV with a Fermi–Dirac smearing of 0.1 eV. In a small cell of 64 sites, r²SCAN relaxed each defect from one or more shaken starts with no symmetry, and the lowest end was searched for lower electronic and magnetic states in each functional but LAK, which is run without spin, and only where r²SCAN finds no moment. A moment that gains under 0.01 eV is dropped. That form, and up to two within 0.2 eV of it, were then relaxed with their symmetry held in a large cell of 216 sites at the crystal's own lattice, which chose between them. The resistivity is that of a lone defect in the infinite metal, to all orders in the large cell's self-consistent potential (on 4×4×4 k-points), and is averaged over its equivalent sites and orientations. One at.% is one defect for each 100 of the crystal's atoms. PBEsol, RPBE and LAK take the same structure, scaled to their own volume of the crystal. It's the cold, dilute limit, with no phonons, clusters or Kondo effect, and with no spin–orbit coupling unless that is named.", "our tests": "In our r²SCAN tests on about ten symmetric defects in six good metals, a denser mesh or a smearing of 0.04 eV changed the resistivity by at most 2%, and a cell of half the size by at most 4% (or 5% for one very weak scatterer). On 28 impurities' places, about twice as many fresh starts of the same kinds found nothing lower by more than about 0.01 eV, but other kinds of start often did. The functionals' spread is no bound on the error. Where H, B, C, N, O, F, P, S, Cl or Ar stands for a host atom, it was also searched from farther off that site. That found a lower form or pair at about one site in five, as their records say. Other guests had that search only in a few roomy hosts. About 600 of the searched sites also had a wider search in VASP, which led to a still lower form or pair at about 4% of them, so some of the rest probably have one too.", "lab check": "This method passed its lab check on elemental metals. The main method differed from the measured residual resistivities of 67 solutes and vacancies, in 12 elemental metals, by 30% on average, where our limit for passing is 35%. The 6 vacancies were off by a factor of 1.6 on average (5 too high), and the 12 solutes in cobalt by a factor of 1.6 on average (11 too low). The worst was a magnetic solute, too low by a factor of 4.9 in r²SCAN, but within a quarter in three other functionals. The main method differed from 6 less certain values, among them Ru's only two, by a factor of 2.3 on average. We found no measurement for Rh, Ir or a compound.", "host": {"formula": "Mo", "structure": "bcc", "space group": "Im-3m (229)", "a, b and c in r²SCAN, Å": [3.151, 3.151, 3.151]}, "defects": [{"defect": "Bi on the Mo site", "the added resistivity in the dilute limit, in µΩ·cm per at.%, as a mean over directions": {"r²SCAN": 7.47, "PBEsol": 6.89, "RPBE": 7.27, "LAK": 8.5}, "the methods' range, as % of their mean": 21, "that resistivity from the small cell, in r²SCAN": {"relaxed": 7.17, "with the host's atoms left on their sites": 7.0, "relaxed, with spin–orbit coupling": 7.57}, "the relaxed defect, in r²SCAN": {"nearest atoms' distances from it, Å (and those of their sites in the perfect crystal)": ["8 Mo at 2.82 (2.73)", "6 Mo at 3.16 (3.15)"], "largest move of a host atom, Å": 0.09, "swelling of the crystal at a fixed number of sites, Å³, from the stress": 7.3, "Bader charge, e": -0.38}, "search": {"starts": 1}, "doubts": ["Some of these results are doubtful; see the notes after them."], "notes_on_the_results": {"doubts": ["Its r²SCAN energy of formation is about 0.3 eV lower than in the small cell, and so may not have converged."]}}], "series": ["The resistivity of Bi in place of an atom in conductors for wiring", "The resistivity of foreign atoms on the Mo site of Mo"], "structures, in r²SCAN": {"crystal": {"primitive vectors, Å": [[-1.5755, 1.5755, 1.5755], [1.5755, -1.5755, 1.5755], [1.5755, 1.5755, -1.5755]], "atoms, Å": ["Mo 0 0 0"], "supercell, in primitive vectors": [[6, 0, 0], [0, 6, 0], [0, 0, 6]]}, "Bi on the Mo site": {"place in the crystal, Å": [0.0, 0.0, 0.0], "nearest atoms, from there": ["Bi 0 0 0", "Mo 1.63 1.63 -1.63", "Mo -1.63 -1.63 1.63", "Mo 1.63 -1.63 1.63", "Mo -1.63 1.63 -1.63", "Mo -1.63 1.63 1.63", "Mo 1.63 1.63 1.63", "Mo 1.63 -1.63 -1.63", "Mo -1.63 -1.63 -1.63", "Mo 3.163 0 0", "Mo -3.163 0 0", "Mo 0 3.163 0", "Mo 0 0 3.163", "Mo 0 -3.163 0", "Mo 0 0 -3.163", "Mo 0 -3.168 3.168", "Mo 0 3.168 -3.168", "Mo -3.168 0 3.168", "Mo 3.168 3.168 0", "Mo 3.168 0 3.168", "Mo -3.168 3.168 0", "Mo 0 3.168 3.168", "Mo 0 -3.168 -3.168", "Mo 3.168 0 -3.168", "Mo 3.168 -3.168 0", "Mo -3.168 0 -3.168", "Mo -3.168 -3.168 0"]}}, "run_times": ["r²SCAN relaxation of the perfect crystal in our DFT code (1 atoms): 5 s on 8 vCPUs (AMD EPYC).", "r²SCAN relaxations from several starts, without symmetry, in our DFT code (64 atoms): 575 s on 16 vCPUs (AMD EPYC 9R45).", "r²SCAN search for lower electronic states in our DFT code (64 atoms): 1,439 s on 16 vCPUs (Intel Xeon Platinum 8488C).", "PBEsol stresses of the perfect crystal, for its volume, in our DFT code (1 atoms): 10 s on 8 vCPUs (AMD EPYC).", "PBEsol search for lower electronic states in our DFT code (64 atoms): 657 s on 16 vCPUs (Intel Xeon 6975P-C).", "RPBE stresses of the perfect crystal, for its volume, in our DFT code (1 atoms): 6 s on 8 vCPUs (AMD EPYC).", "RPBE search for lower electronic states in our DFT code (64 atoms): 282 s on 16 vCPUs (Intel Xeon 6975P-C).", "r²SCAN relaxation in our DFT code (216 atoms): 244 s on 16 vCPUs (Intel Xeon 6975P-C).", "r²SCAN residual resistivity in our DFT code, 3 runs (64 to 216 atoms): 58 to 927 s each on 16 vCPUs (Intel Xeon, Intel Xeon 6975P-C).", "PBEsol residual resistivity in our DFT code (216 atoms): 450 s on 16 vCPUs (Intel Xeon).", "RPBE residual resistivity in our DFT code (216 atoms): 768 s on 16 vCPUs (Intel Xeon 6975P-C).", "LAK stresses of the perfect crystal, for its volume, in our DFT code (1 atoms): 7 s on 8 vCPUs (AMD EPYC).", "LAK residual resistivity in our DFT code, in which at least one calculation stopped for want of memory: 309 s on 16 vCPUs (AMD EPYC).", "LAK residual resistivity in our DFT code (216 atoms): 32 s on one H100.", "r²SCAN+SOC residual resistivity in our DFT code (64 atoms): 650 s on 16 vCPUs (Intel Xeon 6975P-C).", "r²SCAN single point on the perfect supercell in our DFT code, 2 runs (64 to 216 atoms): 11 to 58 s each on 16 vCPUs (AMD EPYC).", "PBEsol single point on the perfect supercell in our DFT code (216 atoms): 51 s on 16 vCPUs (AMD EPYC).", "RPBE single point on the perfect supercell in our DFT code (216 atoms): 58 s on 16 vCPUs (AMD EPYC).", "r²SCAN stresses of the perfect crystal, for its volume, in our DFT code (1 atoms): 6 s on 8 vCPUs (AMD EPYC)."]}